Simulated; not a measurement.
{"formula": "Pb9TiO11", "space_group": "P4", "property": "Seebeck coefficient against doping and temperature", "of": {"carriers": "holes"}, "method": {"name": "Boltzmann equation at a constant relaxation time, on HSE06's bands with spin–orbit coupling, as our own script fitted them to its levels and r²SCAN's", "program": "The DFT code and BoltzTraP2 26.3.1", "known_error": "In our only tests with gaps over 1 eV in r²SCAN, on three oxides and TiCoSb, whose gaps reach 2.2 eV, it fell short of all 14 measured coefficients, typically by a third. Our checks add no k-points between the lines that a note describes, so a value can occasionally be off by several times what they show, above all where many bands cross near an edge, as in a supercell."}, "notes": ["Each mass is that of one parabolic band with as many holes and the same conductivity or Seebeck coefficient.", "The values without an axis are for grains of all orientations side by side.", "While one sign of carrier conducts, the coefficient depends on how the relaxation time changes with energy, and not on its length. The second set of values has scattering in proportion to the density of states, which in doped crystals missed measurements by more, nearly always falling short, and sometimes had the wrong sign.", "The highest power factor is sought among the dopings of 10¹⁷ to 10²¹ per cm³ that give the coefficient the carriers' own sign, and leave the Fermi level within 0.5 eV of the gap.", "Doping only moves the Fermi level in the static crystal's bands, which is crude at 10²¹ per cm³. Phonon drag and polarons are left out, and whether the crystal can be so doped or so heated isn't calculated.", "The remaining notes are on the crystal's structure and ground state.", "The gap in r²SCAN+rVV10 is typically 20 to 30% too narrow, by our tests.", "With spin–orbit coupling a gap in r²SCAN+rVV10 is usually too narrow, so it needn't be nearer the real one than the gap without."], "values": {"net_doping_per_cm3": [1e+18, 1e+19, 1e+20, 1e+21], "seebeck_coefficient_microvolt_per_K": {"300 K": [614, 416, 223, 57], "600 K": [684, 485, 288, 98], "900 K": [720, 522, 324, 130]}, "seebeck_coefficient_with_scattering_by_density_of_states_microvolt_per_K": {"300 K": [568, 370, 183, 76], "600 K": [674, 477, 283, 119], "900 K": [723, 525, 328, 138]}, "seebeck_coefficient_by_axis_microvolt_per_K": {"a": {"300 K": [599, 401, 207, 32], "600 K": [659, 460, 262, 66], "900 K": [692, 494, 296, 103]}, "c": {"300 K": [638, 440, 248, 78], "600 K": [712, 514, 316, 121], "900 K": [745, 546, 348, 148]}}, "conductivity_over_relaxation_time_1e18_per_ohm_m_s": {"300 K": [0.014, 0.14, 1.3, 9.6], "600 K": [0.011, 0.11, 1.1, 9.0], "900 K": [0.0099, 0.099, 0.97, 8.6]}, "conductivity_over_relaxation_time_by_axis_1e18_per_ohm_m_s": {"a": {"300 K": [0.013, 0.13, 1.2, 6.8], "600 K": [0.0089, 0.089, 0.85, 5.7], "900 K": [0.007, 0.069, 0.67, 5.0]}, "c": {"300 K": [0.016, 0.16, 1.6, 15], "600 K": [0.016, 0.16, 1.6, 16], "900 K": [0.016, 0.16, 1.6, 16]}}, "fermi_level_below_the_valence_band_top_eV": {"300 K": [-0.12, -0.06, 0.0, 0.11], "600 K": [-0.3, -0.18, -0.06, 0.11], "900 K": [-0.5, -0.32, -0.13, 0.1]}, "conductivity_mass_in_electron_masses": {"300 K": [2.0, 2.0, 2.1, 2.9], "600 K": [2.5, 2.5, 2.6, 3.1], "900 K": [2.9, 2.9, 2.9, 3.3]}, "seebeck_mass_in_electron_masses": {"300 K": [2.5, 2.5, 2.5, 1.9], "600 K": [2.2, 2.2, 2.1, 1.8], "900 K": [1.9, 1.9, 1.9, 1.7]}, "highest_power_factor_over_relaxation_time_1e10_W_per_m_K2_s": {"300 K": 7.3, "600 K": 12, "900 K": 16}, "doping_at_that_power_factor_per_cm3": {"300 K": 2e+20, "600 K": 4e+20, "900 K": 5e+20}, "seebeck_coefficient_at_that_power_factor_microvolt_per_K": {"300 K": 166, "600 K": 181, "900 K": 180}, "gap_of_these_bands_eV": 2.31}, "structure": {"cell": {"a": 8.959, "c": 4.741}, "sites": [["Pb", "1a", 0, 0, 0], ["Pb", "4d", 0.1017, 0.3027, 0.5137], ["Pb", "4d", 0.1969, 0.6032, 0.0178], ["Ti", "1b", 0.5, 0.5, 0.7783], ["O", "1b", 0.5, 0.5, 0.1445], ["O", "2c", 0, 0.5, 0.7655], ["O", "4d", 0.1035, 0.8015, 0.756], ["O", "4d", 0.3024, 0.4041, 0.7497]], "relaxed_in": "r²SCAN+rVV10", "starting_structure": "a calculated one from the Alexandria database"}, "ground_state": {"method": "r²SCAN+rVV10", "program": "dft", "energy_above_hull_meV_per_atom": 64, "magnetic_order": "none"}, "notes_on_the_results": {"notes": ["The bands are r²SCAN's, corrected by a fit to HSE06's own levels at 36 k-points. Near the edges the fit misses a point that is left out of it by about 2 meV, on average.", "The bands have a gap of 2.31 eV, against a gap of 1.90 eV in r²SCAN with spin–orbit coupling.", "Within 0.3 eV of their top, the valence bands have maxima at X (2 valleys). Valleys with a barrier of under 15 meV between them count as one. Where two bands cross, the interpolation can make the crossing look like a valley.", "The sums count the calculated bands' states within 1.2 eV of the band edges, with BoltzTraP2's limit on the Fermi function's argument (fd._FD_XMAX) set to 60. For the second set, our script finds the mean squared velocity at each energy in bins of 0.005 meV, on up to eight randomly shifted k-meshes.", "BoltzTraP2 interpolated the bands from 317 k-points that symmetry leaves distinct, and misses further points near the edges by about 1 meV. The crystal's lattice planes lie up to 9.0 Å apart, so each k-point near a band edge was put on a line of 12 across the zone, at right angles to those planes. As a check, the sums were repeated with lines of half as many, with other random shifts. That changes the given tables of Seebeck coefficients and conductivities by 1% or less, with a coefficient's size taken as at least 86 μV/K and at most 500."]}, "run_times": {"this_property": ["r²SCAN single point, 2 runs (21 atoms): 12 s (24 k-points) and 40 s (108 k-points) on 4 vCPUs.", "r²SCAN single point with band energies (21 atoms, 24 k-points, bands at 42 k-points): 14 s on 16 vCPUs (Intel Xeon).", "r²SCAN single point with band energies, 3 runs (21 atoms, 24 k-points): from 18 s (bands at 22 k-points) to 27 s (bands at 13 k-points) on 4 vCPUs (Intel Xeon), summing to 70 s.", "r²SCAN+SOC single point with band energies, 5 runs (21 atoms, 24 k-points): from 23 s (bands at 6 k-points) to 65 s (bands at 43 k-points) on 16 vCPUs (AMD EPYC), summing to 3.8 min.", "Gaussian-process model of a hybrid's correction to the bands, 3 runs: 1 to 2 s each on 4 vCPUs (AMD EPYC), summing to 5 s.", "HSE06+SOC single point with band energies, 4 runs (21 atoms, 12 k-points, light settings): from 1.7 min (bands at 6 k-points) to 2.7 min (bands at 9 k-points) on 32 vCPUs (AMD EPYC), summing to 8.8 min.", "r²SCAN+SOC single point with band energies, 3 runs (21 atoms, 24 k-points): from 2.0 min (bands at 75 k-points) to 3.7 min (bands at 74 k-points) on 16 vCPUs (Intel Xeon), summing to 9.3 min.", "BoltzTraP2, band interpolation and Boltzmann transport, 2 runs (21 atoms, 18 bands): 18 s (317 irreducible k-points) and 18 s (170 irreducible k-points) on 4 vCPUs (AMD EPYC).", "BoltzTraP2, band interpolation and search for valleys (21 atoms, 18 bands, 99 irreducible k-points): 3 s on 4 vCPUs (AMD EPYC).", "Together these used 8.4 vCPU-hours."]}}